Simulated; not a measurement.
{"formula": "C12H12N2S2", "space_group": "P2_1/c", "property": "band gap", "method": {"name": "HSE06, without phonons or spin–orbit coupling, but for the values that name the coupling", "program": "dft", "known_error": ""}, "notes": ["Coordinates of k are in the reciprocal axes of the conventional cell."], "structure": {"cell": {"a": 8.49, "b": 5.282, "c": 13.275, "beta": 112.74}, "sites": [["C", "4e", 0.0215, 0.0965, 0.4667], ["C", "4e", 0.0572, 0.5549, 0.643], ["C", "4e", 0.1001, 0.0381, 0.8477], ["C", "4e", 0.1814, 0.0936, 0.4612], ["C", "4e", 0.2227, 0.2212, 0.9003], ["C", "4e", 0.4364, 0.5307, 0.3173], ["H", "4e", 0.123, 0.6122, 0.2996], ["H", "4e", 0.1555, 0.0835, 0.1852], ["H", "4e", 0.2709, 0.5536, 1.0037], ["H", "4e", 0.3423, 0.5256, 0.2334], ["H", "4e", 0.4231, 0.7041, 0.358], ["H", "4e", 0.4355, 0.0228, 0.183], ["N", "4e", 0.0993, 0.7315, 0.5864], ["S", "4e", 0.4237, 0.2426, 0.8942]], "relaxed_in": "r²SCAN+rVV10", "starting_structure": "a measured one from the Crystallography Open Database"}, "values": {"band_gap_eV": 3.68, "gap_type": "indirect", "valence_top_at": "zone-boundary point k = (0.5, 0.5, 0)", "conduction_bottom_at": "zone-boundary point k = (0.5, 0, 0)", "least_direct_gap_eV": 3.86, "least_direct_gap_at": "zone-boundary point k = (0.5, 0, 0)", "band_gap_with_spin_orbit_eV": 3.68}, "ground_state": {"method": "r²SCAN+rVV10", "program": "dft", "energy_above_hull_meV_per_atom": 188, "band_gap_eV": 2.91, "magnetic_order": "none"}, "notes_on_the_results": {"notes": ["Spin–orbit coupling doesn't change the gap in r²SCAN on this structure, and so is taken not to change HSE06's."]}, "run_times": {"this_property": ["HSE06 single point with band energies (56 atoms, 18 k-points, bands at 7 k-points): 34 s on 16 vCPUs (Intel Xeon).", "r²SCAN single point, 2 runs (56 atoms): 5 s (18 k-points) and 11 s (72 k-points) on 16 vCPUs (Intel Xeon).", "r²SCAN single point with band energies, 3 runs (56 atoms, 18 k-points): from 9 s (bands at 20 k-points) to 20 s (bands at 60 k-points) on 16 vCPUs (Intel Xeon), summing to 47 s.", "r²SCAN+SOC single point with band energies (56 atoms, 18 k-points, with a search for the band edges over many further k-points): 22 s on 16 vCPUs (Intel Xeon).", "Together these used 32 vCPU-minutes.", "Of these, the runs added for a study of the band edges with spin–orbit coupling (methods run: r²SCAN, r²SCAN+SOC) used 23 vCPU-minutes.", "A calculation may also rest on runs that weren't added for it."]}}